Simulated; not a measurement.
{"formula": "NH4NaSO4·2H2O", "space_group": "P2_12_12_1", "property": "surface energy and band edges", "of": {"face": "(1 0 0)", "termination": "half a plane of H, with HO (out of H2O3) at 0.41 Å, O (out of NaO) at 1.20 Å, half a plane of H at 1.66 Å, Na (out of NaO) at 2.16 Å, O at 2.33 Å, NH3SO at 2.49 Å, HO2 (out of H2O3) at 2.72 Å, 2 H at 3.10 Å, half a plane of H at 3.30 Å and H2O3 at 3.62 Å beneath it as cut"}, "method": {"name": "r²SCAN+rVV10 on a slab", "program": "dft"}, "notes": ["The cut isn't flat, but goes round some atoms.", "The cut breaks 5.9 Na–O (2.39 to 2.43 Å) bonds per nm², besides 11.9 H···O (1.76 to 1.86 Å) hydrogen bonds, for the two new faces together.", "The slab is bare and stoichiometric. A learned potential (PET-OMat) chose its cut and starting positions, from which r²SCAN+rVV10 relaxed it.", "The remaining notes are on the crystal's structure and ground state.", "The gap in r²SCAN+rVV10 is typically 20 to 30% too narrow, by our tests."], "caution": "Some of these results are doubtful; see the notes after them.", "values": {"surface_energy_J_per_m2": null, "ionisation_energy_eV": null, "electron_affinity_eV": null}, "structure": {"cell": {"a": 6.193, "b": 8.011, "c": 12.637}, "sites": [["Na", "4a", 0.0813, 0.2315, 0.4873], ["N", "4a", 0.1362, 0.1451, 0.1568], ["H", "4a", -0.0011, 0.7203, 0.3418], ["H", "4a", 0.1267, 0.6001, 0.824], ["H", "4a", 0.1385, 0.077, 0.0876], ["H", "4a", 0.1407, 0.0665, 0.2215], ["H", "4a", 0.1601, 0.4724, 0.9133], ["H", "4a", 0.2066, 0.7675, 0.1981], ["H", "4a", 0.2324, 0.4066, 0.6527], ["H", "4a", 0.2339, 0.7746, 0.6578], ["S", "4a", 0.1235, 0.1071, 0.884], ["O", "4a", 0.0731, 0.5828, 0.6828], ["O", "4a", 0.1088, 0.2668, 0.9403], ["O", "4a", 0.1406, 0.9677, 0.9607], ["O", "4a", 0.1718, 0.592, 0.8977], ["O", "4a", 0.1833, 0.8939, 0.3133], ["O", "4a", 0.1955, 0.6985, 0.1347]], "relaxed_in": "r²SCAN+rVV10", "starting_structure": "a calculated one from the Materials Project", "slab": {"atoms": 136, "thickness_A": 12.4, "surface_cell": {"a": 8.01, "b": 12.64, "gamma": 90.0}}}, "ground_state": {"method": "r²SCAN+rVV10", "program": "dft", "energy_above_hull_meV_per_atom": 1, "magnetic_order": "none"}, "notes_on_the_results": {"notes": ["More than 3.5 Å below the face, neighbouring atoms move 0.6 Å against each other as the slab relaxes, so it may no longer be a piece of this crystal. So its figures are unreliable, and none is given as a value."], "on_the_method": {"known_error": "None applies, since it gives no value."}}, "run_times": {"this_property": ["The learned potential PET-OMat, first guess at the structure, which DFT may not use (68 atoms): 30 s on 4 vCPUs (AMD EPYC).", "The learned potential PET-OMat, screening and relaxations of candidate slabs, 6 runs: from 12 s (at most 128 atoms) to 19 min (at most 200 atoms, 4 faces) on 16 vCPUs, summing to 40 min.", "r²SCAN+rVV10 relaxation in a fixed cell, 9 runs (cell with vacuum): from 31 s (68 atoms, 6 k-points, 6 steps) to 3.0 min (204 atoms, 4 k-points, 18 steps) on 16 vCPUs, summing to 12 min.", "r²SCAN+rVV10 single point, 16 runs: from 10 s (68 atoms, 4 k-points, cell with vacuum) to 60 s (204 atoms, 6 k-points, cell with vacuum) on 16 vCPUs, summing to 6.8 min.", "r²SCAN+rVV10 single point with band energies, 6 runs: from 12 s (68 atoms, 18 k-points, bands at 1 k-point) to 3.1 min (204 atoms, 6 k-points, bands at 14 k-points, cell with vacuum) on 16 vCPUs, summing to 7.9 min.", "HSE06 single point with band energies (68 atoms, 12 k-points, bands at 1 k-point): 34 s on 16 vCPUs (AMD EPYC).", "HSE06 single point, 4 runs (cell with vacuum): from 25 s (68 atoms, 4 k-points) to 67 s (136 atoms, 2 k-points) on 16 vCPUs (AMD EPYC), summing to 2.9 min.", "Together these used 19 vCPU-hours.", "These runs were for 5 cuts of its faces together."]}}